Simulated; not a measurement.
{"formula": "Tl4SiS4", "space_group": "Cc", "property": "self-trapping of a carrier as a small polaron", "of": {"carrier": "hole"}, "method": {"name": "r²SCAN+rVV10 supercell at one k-point, searched from several distortions in PBEsol, with the carrier's self-interaction avoided by taking its energy from an orbital of the distorted, neutral cell and its forces from a run with a twentieth of it, and corrected for the cell's size", "program": "VASP 6.6.1, with our DFT code for the permittivities, and pydefect 0.10.1 for the correction", "known_error": "In 34 cases in oxides and halides, of which only three were free holes, it agreed with measurement on whether a carrier traps itself."}, "notes": ["Only a few of the crystal's bonds and sites were distorted, so a trap elsewhere isn't ruled out.", "The values leave out spin–orbit coupling.", "The remaining notes are on the crystal's structure and ground state.", "The gap in r²SCAN+rVV10 is typically 20 to 30% too narrow, by our tests.", "With spin–orbit coupling a gap in r²SCAN+rVV10 is usually too narrow, so it needn't be nearer the real one than the gap without."], "structure": {"cell": {"a": 12.526, "b": 11.184, "c": 7.513, "beta": 112.79}, "sites": [["Tl", "4a", 0, -0.0022, 0], ["Tl", "4a", 0.0902, 0.2909, 0.4738], ["Tl", "4a", 0.1625, 0.374, 0.9953], ["Tl", "4a", 0.2967, 0.1133, 0.9042], ["Si", "4a", 0.3731, 0.2102, 0.4487], ["S", "4a", 0.2066, 0.1475, 0.2644], ["S", "4a", 0.3523, 0.3484, 0.6271], ["S", "4a", 0.456, 0.2779, 0.2709], ["S", "4a", 0.4693, 0.0641, 0.6211]], "relaxed_in": "r²SCAN+rVV10", "starting_structure": "a calculated one from the Materials Project"}, "values": {"trapping_energy_eV": 0.0}, "ground_state": {"method": "r²SCAN+rVV10", "program": "our DFT code", "energy_above_hull_meV_per_atom": 0, "magnetic_order": "none"}, "notes_on_the_results": {"notes": ["The supercell has 54 atoms, and its images lie 11.2 Å apart. In that cell, at one mean-value k-point, away from Γ, VASP relaxed four starting distortions with PBEsol, and then with r²SCAN+rVV10 the lowest that stayed localised and the likeliest that didn't. In r²SCAN+rVV10, at that k-point, the undistorted cell's highest filled orbital is 68% on S and 31% on Tl, counting only what lies within spheres about the atoms.", "No self-trapped hole was found. Held on a pair of S that were 3.42 Å apart, it costs 0.20 eV more than a free hole at the valence-band top, and is on the verge of spreading out. So the trapping energy is given as 0. A large polaron, wider than the cell, isn't ruled out.", "A starting distortion around a single atom was calculated for S, and for no other element. A lower state may have been missed, since the starting structures covered none of the four sites of Tl."]}, "run_times": {"this_property": ["Our DFT code, r²SCAN single point (18 atoms, 24 k-points): 22 s on 4 vCPUs (AMD EPYC).", "Our DFT code, r²SCAN single point (18 atoms, 80 k-points): 15 s on 16 vCPUs (AMD EPYC).", "Our DFT code, r²SCAN single point with band energies, 3 runs (18 atoms, 24 k-points): from 13 s (bands at 27 k-points) to 25 s (bands at 68 k-points) on 16 vCPUs (AMD EPYC), summing to 58 s.", "Our DFT code, r²SCAN DFPT Γ-point phonons, permittivity and Born charges with their ground state (18 atoms, 36 k-points, further k-points of its own for the field's response): 93 s on 16 vCPUs (Intel Xeon).", "Our DFT code, r²SCAN DFPT Γ-point phonons with their ground state (18 atoms, 120 k-points): 92 s on 16 vCPUs (AMD EPYC).", "pydefect, finite-size charge corrections, 2 runs: 3 s each on 4 vCPUs (Intel Xeon)."]}}